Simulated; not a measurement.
{"formula": "Mg2CoGa", "space_group": "P6_3/mmc", "property": "electric field gradients and quadrupole couplings", "method": {"name": "r²SCAN", "program": "dft", "known_error": "In our tests on 74 crystals, none a known magnet or with a U, 83 quadrupole couplings lay typically 10% from the measured ones, but small ones can be far off, and in four salts with nearly degenerate d orbitals Fe's Mössbauer splittings were mostly 1.6 to 3 times too large."}, "notes": ["The gradients are for atoms at rest. Vzz is the tensor's principal value of largest size. A coupling is the size of eQVzz/h, for the isotope's tabulated quadrupole moment Q (Stone, IAEA, INDC(NDS)-0833, 2021).", "The remaining notes are on the crystal's structure and ground state.", "r²SCAN puts the magnetic metals Cr, Fe and Co too low in energy beside many of their compounds, so one that has been made can seem unstable, most of all where that element is among its competing phases.", "r²SCAN can give a metal moments that are too large, or that the real one lacks, and can choose the wrong order."], "caution": "Some of these results are doubtful; see the notes after them.", "values": {"sites": {"Mg": {"Vzz_1e21_V_per_m2": -0.5, "asymmetry": 0.19, "isotope": "25Mg", "quadrupole_coupling_size_MHz": 2.39, "highest_NQR_line_MHz": 0.711}, "Co": {"Vzz_1e21_V_per_m2": -3.9, "asymmetry": 0.54, "isotope": "59Co", "quadrupole_coupling_size_MHz": 39.6, "highest_NQR_line_MHz": 8.23}, "Ga": {"Vzz_1e21_V_per_m2": 12.3, "asymmetry": 0.11, "Vzz_axis": "along c", "isotope": "69Ga", "quadrupole_coupling_size_MHz": 51.0, "highest_NQR_line_MHz": 25.6}}}, "structure": {"cell": {"a": 4.207, "c": 8.705}, "sites": [["Mg", "4f", "1/3", "2/3", 0.5853], ["Co", "2c", "1/3", "2/3", 0.25], ["Ga", "2b", 0, 0, 0.25]], "relaxed_in": "r²SCAN", "starting_structure": "a calculated one from the Alexandria database"}, "ground_state": {"method": "r²SCAN", "program": "dft", "energy_above_hull_meV_per_atom": 119, "magnetic_order": "antiferromagnetic"}, "notes_on_the_results": {"notes": ["By Löwdin's projections, Ga's p orbital along the axis of Vzz holds 0.97 electrons, and the two across it 1.12 each on average. These counts move charge from anions to cations, so they compare only between sites with like neighbours, and to about 0.03 electron. In our tests an imbalance of under 0.2 electron followed the gradient poorly.", "At Mg and Co, a coarser mesh of k-points may change the gradient by up to a quarter, or by 0.04 × 10²¹ V/m² where it is small.", "The gradients are those of the magnetic state, whose order, uneven filling of the orbitals or slight distortion can give a site a gradient or an asymmetry that the structure's symmetry forbids. Where it makes a site's atoms differ, the largest is given. Vzz runs from −0.50 to −0.46 at Mg. An NQR line leaves out the hyperfine field of that order, which would split it.", "The remaining notes are on the crystal's structure and ground state.", "In its magnetic order, a distortion strains the crystal by up to 1.0% and shifts atoms by up to 0.01 Å, which is averaged out in the structure that is given."]}, "run_times": {"this_property": ["r²SCAN single point with electric field gradients, 2 runs (16 atoms, spin-polarised): 40 s (405 k-points) and 77 s (768 k-points) on 16 vCPUs (AMD EPYC).", "r²SCAN single point (16 atoms, 405 k-points, spin-polarised): 56 s on 16 vCPUs (AMD EPYC).", "Together these used 46 vCPU-minutes."]}}